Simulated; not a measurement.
{"formula": "InSbSe", "space_group": "Pm", "property": "point defect", "of": {"defect": "Se vacancy", "site": ["Se", "1b", 0.0806, 0.5, 0.8069]}, "method": {"name": "HSE06 supercell at one k-point, with the atoms held where r²SCAN+rVV10 left them after a search in PBEsol, and corrected for its size", "program": "VASP 6.6.1, with our DFT code for the band gap and the permittivities, and pydefect 0.10.1 for the correction", "known_error": "Seven anion vacancies' levels were 0.5 eV from measured ones on average."}, "notes": ["Charges from +2 to −2 were calculated, in a supercell of 48 atoms whose images lie 11.8 Å apart. There, at one mean-value k-point, away from Γ, VASP relaxed 16 defect structures with PBEsol, and then, with r²SCAN+rVV10, the best at each charge that the defect held. A relaxation stops, often at its first step in the second functional, once it is predicted to gain under 4 meV more in the first or 8 meV in the second, and that gain is counted. One that runs out of steps may have up to 50 meV left. The size correction (after Kumagai and Oba) uses a static permittivity of 8.3 to 11.6 by axis. Of two sites it is on the one that is lowest at a charge of 0, by 0.16 eV in PBEsol. Its other charges were started only there, and on another site its levels may differ.", "The remaining notes are on the crystal's structure and ground state.", "Without spin–orbit coupling, a narrow gap in r²SCAN+rVV10 of a compound of Sb, Te, Hg or Tl can be too wide as well as too narrow."], "caution": "Some of these results are doubtful; see the notes after them.", "values": {"host_band_gap_eV": 1.36, "stable_charges": [0, -1], "transition_levels": [{"charges": "0/-1", "above_valence_band_eV": 1.26, "below_conduction_band_eV": 0.1}]}, "structure": {"cell": {"a": 6.799, "b": 4.072, "c": 7.56, "beta": 106.9}, "sites": [["In", "1a", 0, 0, 0], ["In", "1b", 0.4662, 0.5, 0.0224], ["Sb", "1a", 0.2002, 0, 0.3854], ["Sb", "1b", 0.4986, 0.5, 0.401], ["Se", "1a", 0.5966, 0, 0.864], ["Se", "1b", 0.0806, 0.5, 0.8069]], "relaxed_in": "r²SCAN+rVV10", "starting_structure": "a calculated one from the Alexandria database"}, "ground_state": {"method": "r²SCAN+rVV10", "program": "our DFT code", "energy_above_hull_meV_per_atom": 29, "magnetic_order": "none"}, "notes_on_the_results": {"notes": ["VASP then ran HSE06 on five of the defect's structures and on the perfect cell, with the atoms held. Those are the states that were stable in r²SCAN or might become so, and the hybrid hasn't tested any other charge. The valence-band top is the perfect cell's highest level, moved by r²SCAN's step from its k-point to the true top, and the gap of 1.4 eV is HSE06's by our DFT code. These values leave out spin–orbit coupling, which narrows the ground state's gap by 0.03 eV.", "As the Fermi level rises through the gap, the defect's charge goes from 0 to −1. (0/−1) lies 1.26 eV above the valence-band top and 0.10 eV below the conduction-band bottom. No positive state was found to be stable in the gap (though the crossing (+1/0) lies only 0.17 eV inside the valence band).", "Counting from the valence-band top, the study from r²SCAN+rVV10's energies, in the same gap, has (0/−1) at 1.14 eV.", "At a charge of 0, its 3 nearest In (at first 2.65 Å away) move about 0.25 Å inwards. At a charge of −1, with one unpaired electron and 62% of the atoms' spin on two In and two Sb, its 3 nearest In (at first 2.65 Å away) move by 0.2 to 0.4 Å inwards.", "The level (0/−1) lies so near the conduction-band bottom that the charge −1 may not be stable."]}, "run_times": {"this_property": ["Our DFT code, r²SCAN single point, 2 runs (6 atoms): 9 s (50 k-points) and 12 s (200 k-points) on 4 vCPUs (AMD EPYC).", "Our DFT code, r²SCAN single point with band energies, 3 runs (6 atoms): from 7 s (96 k-points, bands at 4 k-points) to 22 s (50 k-points, bands at 103 k-points) on 4 vCPUs (AMD EPYC), summing to 37 s.", "Our DFT code, HSE06 single point with band energies (6 atoms, 80 k-points, bands at 5 k-points): 2.5 min on 16 vCPUs (Intel Xeon).", "Our DFT code, r²SCAN DFPT Γ-point phonons, permittivity and Born charges with their ground state (6 atoms, 120 k-points, further k-points of its own for the field's response): 2.1 min on 16 vCPUs (AMD EPYC).", "pydefect, finite-size charge corrections, 20 runs: 2 to 4 s each on 4 vCPUs, summing to 56 s.", "Its runs, timed or not, include those on the perfect crystal, and the semilocal search for the defect's structures."]}}